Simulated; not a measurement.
{"formula": "Mn2AlC", "space_group": "P6_3/mmc", "property": "relaxed structure and formation energy", "method": {"name": "r²SCAN", "program": "dft", "known_error": "On magnetic metals in our tests, it missed measured formation enthalpies by 0.08 eV per atom and volumes by 2% on average. Its competing phases and elements may have used any of our builds. Put on one zero, their energies agreed within 0.13 meV per atom in nine of ten, but about one magnetic run in fifty ended in another state."}, "notes": ["A learned potential took the relaxation's first steps, and DFT finished it. No distortion of lower symmetry was looked for, except any that an order of spins or orbitals brings, so the crystal may be unstable against one.", "The hull is built from a list of measured and predicted phases of these elements, in the same method. Most of those were relaxed by a learned potential and then loosely by DFT, which in a few left the potential's cell as it was.", "In our tests the cohesive energies of 22 transition metals missed by 0.4 eV per atom on average, and a compound carries its elements' errors in proportion.", "The states at the Fermi level are averaged over about 0.1 eV.", "Our list of phases has no other structure of this formula, so none was compared.", "r²SCAN can give a metal moments that are too large, or that the real one lacks, and can choose the wrong order."], "structure": {"cell": {"a": 2.854, "c": 12.805}, "sites": [["Mn", "4f", "1/3", "2/3", 0.5851], ["Al", "2c", "1/3", "2/3", 0.25], ["C", "2a", 0, 0, 0]], "relaxed_in": "r²SCAN", "before_relaxation": {"source": "a calculated one, made by putting other elements into a structure from the Materials Project or the Crystallography Open Database and relaxing it with the learned potential PET-OMat", "space_group": "P6_3/mmc", "cell": {"a": 2.868, "c": 12.468}, "sites": [["Mn", "4f", "1/3", "2/3", 0.5844], ["Al", "2c", "1/3", "2/3", 0.25], ["C", "2a", 0, 0, 0]]}}, "values": {"formation_energy_eV_per_atom": -0.203, "energy_above_hull_meV_per_atom": 0, "cohesive_energy_eV_per_atom": 4.62, "band_gap_eV": 0.0, "states_at_fermi_level_per_eV_per_atom": 0.33, "unenhanced_sommerfeld_coefficient_mJ_per_K2_per_mol_of_atoms": 0.78, "density_g_per_cm3": 5.47, "volume_Å3_per_atom": 11.29, "magnetic_order": "antiferromagnetic", "kind_of_order_is_decided_in_this_method": true, "net_moment_μB_per_formula_unit": 0.0, "dimensions_of_bonding": 3, "is_polar": false, "nearest_neighbours_Å": {"Mn–C": 1.98, "Mn–Al": 2.68}, "neighbours": {"Mn": "3 C at 1.98 Å, 3 Al at 2.68 Å and 9 Mn (3 at 2.73 and 6 at 2.85 Å)", "Al": "6 Mn at 2.68 Å and 6 Al at 2.85 Å [anticuboctahedron]", "C": "6 Mn at 1.98 Å [CMn₆ octahedron]"}, "lowest_mixture_of_other_formulas": [{"formula": "Mn3AlC", "space_group": "Pm-3m", "share_of_atoms": 0.625, "formation_energy_eV_per_atom": -0.185, "structure_is_from": "the Materials Project"}, {"formula": "MnAl", "space_group": "P4/mmm", "share_of_atoms": 0.25, "formation_energy_eV_per_atom": -0.324, "structure_is_from": "the Materials Project"}, {"formula": "C", "share_of_atoms": 0.125}], "energy_above_that_mixture_meV_per_atom": -6}, "notes_on_the_results": {"notes": ["Through its 3 C, Mn shares edges with 3 Mn, and corners with 9 Mn (Mn–C–Mn 92 to 180°). That count leaves out Al.", "The formation energy is relative to antiferromagnetic δ-Mn (lower in r²SCAN than its usual form), fcc Al and graphite.", "The relaxed crystal is itself among the listed phases, one built by analogy with a form of Cr₂AlC."]}, "run_times": {"relaxation_and_ground_state": ["The learned potential PET-OMat, first guess at the structure, which DFT may not use (8 atoms): 6 s on 4 vCPUs (Intel Xeon).", "r²SCAN single point, 17 runs: from 5 s (8 atoms, 588 k-points, light settings) to 34 s (16 atoms, 294 k-points, spin-polarised, light settings) on 4 vCPUs, summing to 4.0 min.", "r²SCAN relaxation, 4 runs (8 atoms, 507 k-points, spin-polarised): from 13 s to 46 s (both of those: 7 steps) on 4 vCPUs, summing to 1.8 min.", "r²SCAN relaxation (8 atoms, 1,156 k-points, spin-polarised, 5 steps): 8 s on 16 vCPUs (Intel Xeon).", "r²SCAN single point, 2 runs (8 atoms, 507 k-points, spin-polarised, light settings): 11 s each on 4 vCPUs (AMD EPYC).", "r²SCAN single point with band energies (8 atoms, 1,156 k-points, bands at 287 k-points, spin-polarised): 26 s on 4 vCPUs (Intel Xeon 6975P-C).", "Together these used 29 vCPU-minutes."]}}